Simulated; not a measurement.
{"material": "amorphous SiO₂/largely crystalline HfO₂ with an oxide layer of 75% Pm and 25% Pb", "family": "dipole layers between amorphous silica and largely crystalline hafnia", "design": {"dopant": "Pm", "codopant": "Pb", "share": 25}, "added_cations_1e14_per_cm2": {"Pb": 1.81, "Pm": 5.44}, "method": "Learned potentials made this structure. NEP89 quenched the two films, and PET-MAD relaxed them, and then, with every mass set to 25 u, melted the middle of the stack at 5000 K, held it at 3200 K for 4.5 ps, cooled it to 1400 K in 9 ps and then to 100 K, and relaxed it. r²SCAN in our DFT code at 500 eV (PAW, Γ point, dipole correction) then relaxed it for up to 12 steps, towards 0.12 eV/Å. Atoms tagged 0 stayed where the potentials put them, and those tagged 2 moved as one body. The undoped stacks' and crystalline oxides' values were calculated beforehand in our DFT code, with the same PAW files. A threshold shift is the vacuum step of a blank, which is the same stack with a layer of HfO₂, less this stack's. The learned potential is poor for open 4f shells, so it melted La in place of Pm, and only the DFT relaxation tells the two apart. There Pm is trivalent, with its 4f electrons held in the core, so their levels are left out of the gap.", "check_against_measurements": "This method missed its check: for six elements, differences between mean shifts were 0.32 V off, where 0.25 was allowed and predicting no change gives 0.44. That supports a large change's direction, and not its size. The other quantities are unchecked. No measured shift was compared for Pb. No measured shift was compared for Pm.", "limits": "There is no silicon channel, gate metal or fixed charge, and the layer was put at the interface by hand. The potentials have no explicit long-range electrostatics. PET-MAD's energies favour large dipoles more than r²SCAN's do, so it probably exaggerates differences between layers. The slab's free faces can set its gap. The melt's height is fixed by an assumed volume for each oxide, which the added thickness mostly repeats.", "note": "This is one small glass. Its step scatters from glass to glass by 0.6 to 1.2 V, depending on the layer, so only the mean of many is a prediction. A state's shares are as our DFT code divides it among the atoms, and another division would give other shares.", "caution": "Some of these results are doubtful; see the notes after them.", "zero_of_the_shifts": "The blank only adds HfO₂ to HfO₂, which should shift nothing, yet its vacuum step lies 0.26 ± 0.05 V from that of the stack with no layer, for an unknown cause. So the zero of these shifts is unsure by about that much, and those from the blank were mostly more negative than the measured ones.", "threshold_shift_of_all_cells_V": {"mean": -0.621, "standard_error": 0.069, "cells": 128, "mean_from_the_stack_with_no_layer": -0.356}, "r2SCAN": {"vacuum_step_hafnia_less_silica_eV": 0.701, "slab_gap_eV": 2.609, "highest_filled_state_shares": {"O": 0.95, "Si": 0.0, "Hf": 0.04, "Pm": 0.0, "Pb": 0.0}, "lowest_empty_state_shares": {"O": 0.42, "Si": 0.03, "Hf": 0.03, "Pm": 0.03, "Pb": 0.49}, "threshold_shift_V": -2.22, "largest_force_left_eV_per_angstrom": 0.442, "dopants": {"Pb": {"effective_coordination_number": 3.21, "oxygen_bond_angstrom": 2.33, "share_of_its_oxygens_on_Si": 0.83, "share_of_its_oxygens_on_Hf": 0.33}, "Pm": {"effective_coordination_number": 5.51, "oxygen_bond_angstrom": 2.364, "share_of_its_oxygens_on_Si": 0.3, "share_of_its_oxygens_on_Hf": 0.61}}, "Si_O_Si_bridges": 42, "oxygens_on_one_Si": 12, "O_O_bonds": 0}, "structure_from_the_learned_potentials": {"cell_angstrom": [10.5, 10.5, 30.0], "elements": "O Si O Si O O O Si O O Si Si O O Si Si O Si O Si O O O O O O Si O O Si Si O Si O O O O O O O O O Si O Si Si Si Si O O O O O O O O Si Si O O O O Si Si O O Si O O O O Si O O Hf O Hf O O O O O O O Hf Hf O Hf O O O O O O O O O O O Hf O Hf O O O Hf Hf O Hf O Hf O O O O Hf O O O O O Hf Hf Hf O Hf O Hf O O O O O Hf Hf O Hf Hf Hf O Hf O Hf O O O Pm O O Pb O O Pm Pm Pm O O Pm O O Pm O Pb", "tags": "1001101011100111000101100011100111001000000110010111100010001011001111101211211111111112221221112222222121112221222121212221111122212112222111221111111111111111111", "positions_angstrom": [[7.285, 4.332, 16.913], [8.084, 5.656, 6.849], [2.458, 1.23, 8.045], [0.767, 1.6, 12.149], [4.101, 6.257, 10.217], [4.621, 7.228, 5.754], [2.043, 2.591, 12.48], [8.967, 0.831, 7.433], [3.673, 7.266, 12.713], [6.147, 8.155, 10.852], [2.983, 3.524, 11.547], [7.81, 8.662, 7.051], [7.625, 8.585, 8.684], [8.194, 6.548, 10.944], [3.102, 6.465, 11.486], [6.679, 9.284, 9.812], [8.011, 5.58, 8.478], [2.859, 3.557, 6.016], [8.404, 7.239, 6.522], [7.162, 7.388, 11.896], [5.014, 1.647, 7.492], [8.191, 8.444, 12.63], [9.871, 2.34, 11.869], [6.356, 9.006, 6.419], [0.539, 3.223, 8.214], [4.599, 8.04, 8.218], [5.875, 2.44, 11.551], [9.306, 4.377, 10.46], [10.326, 7.297, 18.748], [5.016, 5.669, 6.168], [3.93, 6.607, 8.644], [7.476, 10.308, 10.803], [1.227, 7.4, 9.443], [2.541, 3.146, 10.053], [9.648, 1.973, 6.485], [4.716, 5.544, 7.746], [1.16, 0.833, 10.722], [10.43, 6.488, 9.202], [6.643, 5.344, 6.084], [5.637, 10.237, 9.007], [2.336, 6.854, 8.402], [2.965, 3.714, 7.628], [6.07, 1.26, 8.639], [7.298, 3.148, 11.925], [5.368, 0.806, 14.164], [10.417, 3.417, 6.695], [4.815, 8.59, 6.688], [8.499, 9.959, 12.036], [9.85, 0.458, 8.728], [9.87, 9.697, 11.186], [8.5, 0.407, 13.294], [5.598, 9.67, 14.162], [1.759, 7.234, 10.97], [3.967, 4.629, 5.421], [7.546, 1.38, 7.992], [0.984, 8.976, 9.293], [1.624, 8.741, 15.697], [3.644, 0.997, 6.903], [3.87, 9.921, 6.473], [9.304, 4.615, 6.464], [4.575, 3.407, 11.782], [1.226, 3.705, 5.712], [9.004, 5.8, 9.738], [8.876, 3.623, 11.834], [8.76, 9.914, 6.646], [3.258, 1.998, 5.656], [0.2, 10.258, 9.914], [5.607, 1.202, 12.549], [5.913, 2.154, 9.965], [6.364, 6.769, 13.133], [0.836, 0.694, 13.493], [2.073, 2.758, 8.58], [1.45, 5.041, 20.761], [3.237, 8.995, 22.757], [1.534, 3.539, 19.273], [8.538, 7.626, 20.835], [1.484, 7.881, 23.042], [1.418, 7.608, 20.848], [0.369, 8.431, 14.685], [6.665, 9.858, 18.946], [8.392, 5.112, 20.28], [6.726, 7.298, 18.806], [4.906, 2.321, 20.819], [5.329, 6.95, 15.85], [1.564, 8.815, 19.193], [3.274, 6.099, 20.415], [3.307, 7.528, 19.056], [10.235, 10.468, 24.145], [8.484, 4.065, 24.571], [4.983, 4.065, 24.579], [3.781, 1.088, 14.485], [8.486, 1.259, 24.52], [1.487, 9.319, 24.569], [8.492, 10.324, 20.56], [3.01, 4.871, 18.808], [1.559, 2.34, 20.935], [10.234, 8.995, 22.756], [8.483, 9.317, 24.571], [4.984, 6.508, 24.522], [3.236, 5.215, 24.147], [10.232, 1.218, 22.561], [3.237, 10.464, 24.148], [1.482, 6.509, 24.514], [8.513, 2.29, 20.881], [1.481, 1.261, 24.518], [10.27, 0.866, 20.436], [10.225, 6.157, 20.436], [10.453, 4.83, 18.735], [6.735, 10.466, 24.148], [3.237, 3.745, 22.756], [8.483, 2.63, 23.045], [1.544, 10.289, 20.65], [6.731, 3.746, 22.758], [3.236, 1.218, 22.565], [4.985, 9.316, 24.575], [3.265, 0.981, 20.403], [6.729, 6.469, 22.566], [5.168, 5.11, 20.224], [6.732, 8.997, 22.755], [0.047, 2.106, 18.845], [10.234, 6.467, 22.561], [8.483, 7.881, 23.045], [6.733, 5.214, 24.149], [0.63, 5.883, 17.134], [5.05, 7.591, 20.952], [8.496, 8.87, 19.075], [4.951, 10.282, 20.77], [4.943, 8.856, 19.362], [1.487, 4.067, 24.571], [3.236, 6.468, 22.564], [4.988, 1.259, 24.524], [6.668, 2.065, 18.803], [8.486, 6.506, 24.515], [4.882, 7.823, 14.225], [6.779, 6.252, 20.522], [10.236, 3.743, 22.756], [4.985, 7.878, 23.046], [1.486, 2.629, 23.044], [10.236, 5.215, 24.144], [3.018, 8.718, 14.858], [6.718, 0.936, 20.436], [3.304, 9.988, 18.847], [4.984, 2.628, 23.048], [6.733, 1.22, 22.564], [3.013, 2.188, 18.704], [2.558, 5.017, 11.971], [7.392, 6.667, 16.597], [1.237, 10.21, 16.29], [8.416, 8.736, 17.005], [2.844, 10.111, 12.988], [9.75, 5.925, 15.745], [1.463, 4.106, 16.724], [8.007, 3.179, 15.001], [9.303, 10.173, 15.377], [4.928, 3.524, 18.518], [10.292, 9.867, 18.9], [9.065, 4.446, 13.206], [1.577, 1.956, 15.842], [9.721, 1.954, 15.822], [6.379, 1.615, 15.105], [8.574, 3.319, 18.703], [1.674, 7.633, 16.89], [10.288, 6.502, 13.554]]}, "structure_after_r2SCAN": {"cell_angstrom": [10.5, 10.5, 30.0], "elements": "O Si O Si O O O Si O O Si Si O O Si Si O Si O Si O O O O O O Si O O Si Si O Si O O O O O O O O O Si O Si Si Si Si O O O O O O O O Si Si O O O O Si Si O O Si O O O O Si O O Hf O Hf O O O O O O O Hf Hf O Hf O O O O O O O O O O O Hf O Hf O O O Hf Hf O Hf O Hf O O O O Hf O O O O O Hf Hf Hf O Hf O Hf O O O O O Hf Hf O Hf Hf Hf O Hf O Hf O O O Pm O O Pb O O Pm Pm Pm O O Pm O O Pm O Pb", "tags": "1001101011100111000101100011100111001000000110010111100010001011001111101211211111111112221221112222222121112221222121212221111122212112222111221111111111111111111", "positions_angstrom": [[7.776, 3.738, 16.401], [8.084, 5.656, 6.849], [2.458, 1.23, 8.045], [0.831, 1.552, 12.082], [4.173, 6.198, 10.175], [4.621, 7.228, 5.754], [2.054, 2.571, 12.431], [8.967, 0.831, 7.433], [4.016, 7.119, 12.668], [6.228, 8.146, 10.894], [3.011, 3.512, 11.545], [7.81, 8.662, 7.051], [7.625, 8.585, 8.684], [8.275, 6.555, 10.938], [3.251, 6.44, 11.489], [6.68, 9.278, 9.815], [8.011, 5.58, 8.478], [2.859, 3.557, 6.016], [8.404, 7.239, 6.522], [7.29, 7.396, 11.92], [5.014, 1.647, 7.492], [8.277, 8.519, 12.576], [9.927, 2.334, 11.884], [6.356, 9.006, 6.419], [0.539, 3.223, 8.214], [4.599, 8.04, 8.218], [5.843, 2.407, 11.48], [9.307, 4.337, 10.406], [11.035, 6.434, 17.999], [5.016, 5.669, 6.168], [3.93, 6.607, 8.644], [7.481, 10.362, 10.733], [1.25, 7.396, 9.47], [2.578, 3.173, 10.032], [9.648, 1.973, 6.485], [4.716, 5.544, 7.746], [1.203, 0.886, 10.596], [10.43, 6.488, 9.202], [6.643, 5.344, 6.084], [5.637, 10.237, 9.007], [2.336, 6.854, 8.402], [2.965, 3.714, 7.628], [6.07, 1.26, 8.639], [7.331, 2.973, 11.758], [5.308, 0.745, 14.013], [10.417, 3.417, 6.695], [4.815, 8.59, 6.688], [8.495, 10.024, 11.958], [9.85, 0.458, 8.728], [9.886, 9.785, 11.153], [8.486, 0.445, 13.237], [5.814, 9.678, 14.03], [1.914, 7.257, 10.957], [3.967, 4.629, 5.421], [7.546, 1.38, 7.992], [0.984, 8.976, 9.293], [1.897, 8.238, 15.13], [3.644, 0.997, 6.903], [3.87, 9.921, 6.473], [9.304, 4.615, 6.464], [4.602, 3.418, 11.787], [1.226, 3.705, 5.712], [9.022, 5.787, 9.728], [8.85, 3.559, 11.755], [8.76, 9.914, 6.646], [3.258, 1.998, 5.656], [0.23, 10.28, 9.881], [5.597, 1.127, 12.406], [5.809, 2.198, 9.891], [6.657, 6.718, 13.228], [0.922, 0.482, 13.277], [2.073, 2.758, 8.58], [2.27, 4.162, 19.982], [4.021, 8.054, 21.879], [2.325, 2.708, 18.558], [9.304, 6.695, 20.019], [2.269, 6.94, 22.164], [2.162, 6.7, 20.032], [0.836, 7.983, 13.911], [7.427, 8.948, 18.058], [9.176, 4.175, 19.489], [7.633, 6.384, 17.962], [5.662, 1.374, 19.887], [5.873, 7.311, 16.014], [2.287, 7.92, 18.423], [4.114, 5.179, 19.549], [3.962, 6.58, 18.181], [11.02, 9.527, 23.267], [9.268, 3.125, 23.693], [5.767, 3.124, 23.7], [3.693, 0.81, 14.155], [9.271, 0.319, 23.642], [2.272, 8.379, 23.691], [9.202, 9.41, 19.761], [3.814, 3.924, 17.968], [2.33, 1.418, 20.087], [11.019, 8.055, 21.878], [9.268, 8.377, 23.693], [5.769, 5.567, 23.643], [4.021, 4.274, 23.269], [11.016, 0.277, 21.682], [4.021, 9.524, 23.27], [2.266, 5.568, 23.636], [9.356, 1.38, 19.968], [2.265, 0.32, 23.64], [10.995, -0.016, 19.577], [10.976, 5.238, 19.642], [11.233, 3.937, 17.962], [7.52, 9.525, 23.269], [4.022, 2.805, 21.878], [9.268, 1.689, 22.167], [2.308, 9.403, 19.815], [7.515, 2.806, 21.88], [4.021, 0.278, 21.687], [5.77, 8.376, 23.696], [4.022, 0.042, 19.485], [7.514, 5.528, 21.687], [5.977, 4.155, 19.299], [7.517, 8.056, 21.877], [0.865, 1.267, 17.945], [11.019, 5.527, 21.683], [9.268, 6.94, 22.167], [7.518, 4.274, 23.271], [1.27, 5.159, 16.424], [5.815, 6.659, 19.987], [9.225, 7.952, 18.314], [5.673, 9.333, 19.754], [5.658, 7.887, 18.274], [2.272, 3.126, 23.693], [4.02, 5.528, 21.686], [5.773, 0.318, 23.645], [7.491, 1.159, 17.905], [9.271, 5.566, 23.637], [5.187, 7.848, 14.289], [7.547, 5.296, 19.652], [11.02, 2.803, 21.878], [5.769, 6.938, 22.168], [2.271, 1.689, 22.166], [11.02, 4.274, 23.266], [3.346, 8.65, 14.544], [7.424, -0.01, 19.523], [3.987, 9.057, 17.909], [5.768, 1.688, 22.17], [7.518, 0.28, 21.685], [3.683, 1.287, 17.773], [2.598, 5.017, 11.95], [7.92, 6.013, 15.785], [1.319, 9.568, 15.805], [9.097, 7.904, 16.172], [2.892, 9.82, 12.613], [10.257, 5.346, 15.226], [2.094, 3.526, 15.747], [8.239, 2.472, 14.6], [9.692, 9.623, 14.912], [5.694, 2.533, 17.64], [10.999, 8.967, 18.156], [8.851, 4.353, 13.145], [1.864, 1.296, 15.654], [9.857, 1.362, 15.615], [6.063, 1.746, 15.018], [9.333, 2.461, 17.918], [2.185, 6.986, 16.094], [10.718, 5.911, 13.135]]}, "notes_on_the_results": {"known_limit": "Where our DFT code holds a lanthanide's 4f shell in the core, it uses pslibrary's PAW files with an added f projector. That projector was set by agreement with VASP, so a repeat in VASP isn't wholly independent. "}, "run_times": ["melt and quench of 2 cells with the learned potential PET-MAD, 64 runs (163 atoms): 2,333 to 4,987 s each on 4 vCPUs (AMD EPYC, Intel Xeon).", "r²SCAN relaxation in our DFT code, 128 runs (163 atoms): 156 to 1,598 s each on 16 vCPUs (AMD EPYC, Intel Xeon).", "HSE06 single point in our DFT code, 4 runs (163 atoms): 1,265 to 1,348 s each on 16 vCPUs (AMD EPYC, Intel Xeon)."]}